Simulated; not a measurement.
{"material": "amorphous SiO₂/largely crystalline HfO₂ with an oxide layer of Al, at 3.6×10¹⁴ cations/cm²", "family": "thinner and thicker dipole layers between amorphous silica and largely crystalline hafnia", "design": {"dopant": "Al", "codopant": null, "share": 50, "cations": 4}, "added_cations_1e14_per_cm2": {"Al": 3.63}, "method": "Learned potentials made this structure. NEP89 quenched the two films, and PET-MAD relaxed them, and then, with every mass set to 25 u, melted the middle of the stack at 5000 K, held it at 3200 K for 4.5 ps, cooled it to 1400 K in 9 ps and then to 100 K, and relaxed it. r²SCAN at 500 eV (PAW, Γ point, dipole correction) then relaxed it for up to 12 steps, towards 0.12 eV/Å. Atoms tagged 0 stayed where the potentials put them, and those tagged 2 moved as one body. The undoped stacks' and crystalline oxides' values were calculated beforehand in the DFT code, with the same PAW files. A threshold shift is the vacuum step of a blank, which is the same stack with a layer of HfO₂, less this stack's. The blank's layer has as many cations as this one. What HSE06 adds to the blank is taken from a blank with eight. No cell was tested for whether bonds still join the silica to the hafnia.", "check_against_measurements": "At this dose the method failed its check. With La, Al and Y, mean shifts from the blank were 0.165 V off, where predicting no shift gives 0.166, though the three came out in the measured order. From the stack with no layer, which wasn't the check's zero, they were 0.05 V off. The measured values were interpolated or scaled from other doses, and the other elements and quantities are unchecked at this one. Measured with Al alone, in other stacks: +40 mV for each 10¹⁴/cm² (Suarez-Segovia et al., IEEE Electron Device Letters), and +0.12 V for 0.56 nm of its oxide (Zheng et al., IEEE Transactions on Electron Devices, 2022).", "limits": "There is no silicon channel, gate metal or fixed charge, and the layer was put at the interface by hand. The potentials have no explicit long-range electrostatics. PET-MAD's energies favour large dipoles more than r²SCAN's do, so it probably exaggerates differences between layers. The slab's free faces can set its gap. The melt's height is fixed by an assumed volume for each oxide, which the added thickness mostly repeats.", "note": "This is one small glass. Its step scatters from glass to glass by 0.6 to 1.2 V, depending on the layer, so only the mean of many is a prediction. A state's shares are as the DFT code divides it among the atoms, and another division would give other shares.", "zero_of_the_shifts": "The blank only adds HfO₂ to HfO₂, which should shift nothing, yet its vacuum step lies 0.21 ± 0.05 V from that of the stack with no layer, for an unknown cause. So the zero of these shifts is unsure by about that much, and those from the blank were mostly more negative than the measured ones.", "threshold_shift_of_all_cells_V": {"mean": 0.254, "standard_error": 0.081, "cells": 128, "mean_from_the_stack_with_no_layer": 0.468}, "r2SCAN": {"vacuum_step_hafnia_less_silica_eV": -1.397, "slab_gap_eV": 4.32, "highest_filled_state_shares": {"Si": 0.0, "O": 0.96, "Hf": 0.04, "Al": 0.0}, "lowest_empty_state_shares": {"Si": 0.01, "O": 0.41, "Hf": 0.58, "Al": 0.0}, "threshold_shift_V": -0.423, "largest_force_left_eV_per_angstrom": 0.053, "dopants": {"Al": {"effective_coordination_number": 3.72, "oxygen_bond_angstrom": 1.749, "share_of_its_oxygens_on_Si": 0.75, "share_of_its_oxygens_on_Hf": 0.56}}, "Si_O_Si_bridges": 39, "oxygens_on_one_Si": 18, "O_O_bonds": 0}, "structure_from_the_learned_potentials": {"cell_angstrom": [10.5, 10.5, 28.0], "elements": "Si Si Si O O O O O Si O O O O O O O O O Si O Si O O O Si O O O O O Si O Si O O Si Si O Si Si Si O O O Si O O O Si O O Si O Si Si O O O O O O O O Si O O O Si Si O Si Si Hf O O Hf Hf O Hf O O O O O O Hf O Hf O Hf Hf O O Hf Hf O O O O Hf O O Hf O O O O Hf Hf Hf O Hf O O O O O Hf O O O O O Hf O Hf Hf O Hf O O O Hf O Hf O O O O O Hf O O O O Al Al O O Al O O Al O", "tags": "1010001100100101101101001010101101011000111101100110110100011001010110001221222122211212222212121222111211211122111121211121212211112222212111211111111111", "positions_angstrom": [[5.325, 8.17, 11.66], [5.356, 6.507, 6.08], [5.402, 1.86, 9.48], [4.18, 5.397, 5.919], [1.628, 4.806, 5.847], [1.114, 8.47, 8.014], [4.37, 2.792, 10.264], [6.908, 4.453, 11.438], [8.049, 5.33, 6.292], [6.78, 2.412, 8.744], [7.602, 1.877, 16.547], [6.089, 2.103, 6.228], [2.906, 4.525, 8.143], [4.344, 4.456, 12.318], [0.042, 10.028, 6.215], [9.33, 3.522, 11.997], [5.715, 6.683, 12.14], [6.75, 5.894, 5.486], [3.288, 5.537, 9.333], [6.47, 9.21, 12.07], [1.043, 8.726, 6.422], [5.288, 8.196, 10.047], [2.514, 9.02, 5.862], [9.442, 9.755, 8.548], [0.424, 0.922, 9.69], [4.476, 9.098, 7.766], [3.927, 8.54, 12.443], [7.927, 3.803, 6.8], [0.333, 0.953, 12.614], [8.487, 1.21, 6.997], [8.534, 4.782, 11.431], [9.613, 8.772, 12.582], [0.017, 8.71, 9.172], [2.081, 5.396, 14.398], [3.513, 2.834, 6.206], [10.5, 9.879, 13.285], [3.369, 0.819, 15.574], [0.571, 7.324, 5.761], [4.574, 1.642, 6.579], [4.758, 7.742, 8.6], [1.83, 1.509, 12.042], [2.334, 5.061, 10.52], [5.969, 0.895, 10.728], [2.994, 0.463, 12.354], [0.358, 5.767, 6.2], [9.508, 1.361, 10.249], [0.763, 9.831, 10.147], [5.62, 6.753, 7.662], [9.351, 6.058, 8.726], [1.633, 1.74, 10.451], [8.907, 5.008, 9.854], [4.083, 9.208, 6.185], [4.835, 5.398, 9.97], [1.221, 6.383, 15.362], [9.804, 0.37, 7.419], [9.771, 7.379, 9.609], [4.896, 7.964, 5.46], [0.142, 5.61, 7.821], [4.504, 1.344, 8.184], [5.983, 0.687, 13.652], [5.221, 8.841, 17.289], [0.369, 1.413, 8.124], [4.37, 0.25, 5.761], [5.517, 5.233, 11.443], [9.456, 5.36, 5.465], [1.481, 9.251, 13.484], [3.315, 7.041, 8.766], [3.039, 9.609, 13.248], [6.527, 0.331, 12.148], [8.207, 6.273, 7.612], [3.06, 4.377, 6.52], [7.349, 2.369, 7.208], [3.419, 7.701, 17.381], [9.918, 5.161, 22.483], [6.421, 7.968, 22.539], [8.097, 2.184, 18.4], [1.172, 9.119, 22.108], [9.92, 10.411, 22.484], [8.169, 3.868, 22.112], [2.203, 7.57, 15.874], [1.17, 7.649, 20.717], [1.168, 5.125, 20.525], [2.919, 5.161, 22.479], [4.929, 6.392, 16.747], [7.558, 5.574, 16.264], [2.92, 1.285, 21.009], [8.092, 0.753, 12.506], [8.172, 9.118, 22.112], [6.417, 2.718, 22.54], [6.419, 1.282, 21.014], [1.169, 3.869, 22.107], [8.167, 2.398, 20.726], [6.659, 3.895, 18.041], [2.921, 6.535, 21.009], [8.151, 5.653, 18.287], [4.678, 10.374, 20.526], [7.598, 9.743, 16.081], [2.921, 7.971, 22.534], [4.675, 5.125, 20.527], [4.67, 3.869, 22.109], [7.883, 2.813, 14.347], [3.078, 6.28, 18.767], [1.133, 0.235, 18.336], [8.17, 7.648, 20.723], [8.824, 6.05, 12.344], [9.814, 1.163, 18.849], [8.169, 5.122, 20.529], [7.71, 0.842, 14.72], [6.657, 7.593, 16.268], [0.679, 4.666, 18.393], [4.672, 7.649, 20.721], [9.918, 1.283, 21.012], [2.883, 9.364, 18.341], [1.275, 2.836, 18.027], [9.704, 10.333, 14.653], [8.268, 7.63, 17.411], [8.169, 10.373, 20.529], [3.471, 4.007, 14.131], [6.419, 5.159, 22.486], [9.953, 6.261, 18.948], [0.165, 9.367, 17.383], [0.794, 5.493, 16.643], [1.168, 10.374, 20.525], [6.922, 3.76, 15.764], [9.923, 7.97, 22.535], [4.758, 10.474, 18.39], [4.673, 9.119, 22.11], [1.168, 2.398, 20.718], [9.357, 8.746, 16.102], [2.278, 2.995, 12.491], [6.394, 1.116, 18.914], [10.346, 7.176, 14.804], [6.421, 6.532, 21.013], [4.67, 2.4, 20.72], [9.919, 6.534, 21.011], [6.42, 10.409, 22.488], [2.921, 10.412, 22.478], [3.757, 3.798, 17.398], [2.918, 2.721, 22.533], [3.61, 9.961, 14.734], [4.871, 5.069, 18.353], [9.287, 3.883, 18.184], [9.92, 2.72, 22.536], [7.8, 7.708, 14.615], [3.174, 2.158, 14.725], [2.87, 2.355, 17.548], [9.053, 7.318, 13.428], [6.398, 6.409, 18.93], [2.047, 0.898, 16.553], [3.179, 3.676, 11.117], [5.223, 4.156, 14.938], [3.095, 1.25, 18.924], [9.254, 1.855, 11.838], [4.499, 1.113, 16.709]]}, "structure_after_r2SCAN": {"cell_angstrom": [10.5, 10.5, 28.0], "elements": "Si Si Si O O O O O Si O O O O O O O O O Si O Si O O O Si O O O O O Si O Si O O Si Si O Si Si Si O O O Si O O O Si O O Si O Si Si O O O O O O O O Si O O O Si Si O Si Si Hf O O Hf Hf O Hf O O O O O O Hf O Hf O Hf Hf O O Hf Hf O O O O Hf O O Hf O O O O Hf Hf Hf O Hf O O O O O Hf O O O O O Hf O Hf Hf O Hf O O O Hf O Hf O O O O O Hf O O O O Al Al O O Al O O Al O", "tags": "1010001100100101101101001010101101011000111101100110110100011001010110001221222122211212222212121222111211211122111121211121212211112222212111211111111111", "positions_angstrom": [[5.331, 8.176, 11.665], [5.356, 6.507, 6.08], [5.404, 1.857, 9.483], [4.18, 5.397, 5.919], [1.628, 4.806, 5.847], [1.114, 8.47, 8.014], [4.369, 2.783, 10.267], [6.924, 4.462, 11.433], [8.049, 5.33, 6.292], [6.78, 2.412, 8.744], [7.617, 1.813, 16.611], [6.089, 2.103, 6.228], [2.906, 4.525, 8.143], [4.378, 4.443, 12.338], [0.042, 10.028, 6.215], [9.333, 3.513, 12.015], [5.721, 6.687, 12.14], [6.75, 5.894, 5.486], [3.293, 5.533, 9.335], [6.475, 9.218, 12.076], [1.043, 8.726, 6.422], [5.279, 8.198, 10.052], [2.514, 9.02, 5.862], [9.442, 9.755, 8.548], [0.428, 0.917, 9.693], [4.476, 9.098, 7.766], [3.941, 8.54, 12.472], [7.927, 3.803, 6.8], [0.345, 0.944, 12.641], [8.487, 1.21, 6.997], [8.551, 4.782, 11.44], [9.632, 8.751, 12.645], [0.017, 8.71, 9.172], [2.105, 5.363, 14.446], [3.513, 2.834, 6.206], [10.514, 9.874, 13.33], [3.372, 0.805, 15.624], [0.571, 7.324, 5.761], [4.574, 1.642, 6.579], [4.758, 7.742, 8.6], [1.839, 1.494, 12.051], [2.353, 5.056, 10.533], [5.985, 0.906, 10.741], [3.001, 0.452, 12.372], [0.358, 5.767, 6.2], [9.52, 1.359, 10.267], [0.757, 9.823, 10.152], [5.62, 6.753, 7.662], [9.351, 6.058, 8.726], [1.639, 1.718, 10.464], [8.927, 5.007, 9.861], [4.083, 9.208, 6.185], [4.84, 5.393, 9.977], [1.255, 6.347, 15.426], [9.804, 0.37, 7.419], [9.766, 7.381, 9.602], [4.896, 7.964, 5.46], [0.142, 5.61, 7.821], [4.504, 1.344, 8.184], [5.998, 0.7, 13.665], [5.236, 8.814, 17.367], [0.369, 1.413, 8.124], [4.37, 0.25, 5.761], [5.53, 5.235, 11.448], [9.456, 5.36, 5.465], [1.496, 9.252, 13.529], [3.315, 7.041, 8.766], [3.052, 9.609, 13.278], [6.541, 0.339, 12.16], [8.207, 6.273, 7.612], [3.06, 4.377, 6.52], [7.349, 2.369, 7.208], [3.438, 7.671, 17.458], [9.933, 5.098, 22.558], [6.436, 7.905, 22.614], [8.112, 2.138, 18.466], [1.186, 9.056, 22.183], [9.935, 10.348, 22.56], [8.184, 3.805, 22.188], [2.24, 7.533, 15.934], [1.185, 7.586, 20.792], [1.183, 5.061, 20.6], [2.934, 5.098, 22.554], [4.943, 6.358, 16.827], [7.551, 5.527, 16.332], [2.935, 1.222, 21.084], [8.109, 0.746, 12.524], [8.187, 9.055, 22.187], [6.432, 2.655, 22.615], [6.434, 1.219, 21.089], [1.184, 3.806, 22.182], [8.182, 2.334, 20.801], [6.679, 3.858, 18.114], [2.936, 6.472, 21.084], [8.173, 5.611, 18.351], [4.693, 10.311, 20.602], [7.594, 9.689, 16.089], [2.936, 7.908, 22.61], [4.69, 5.062, 20.602], [4.685, 3.806, 22.185], [7.876, 2.799, 14.422], [3.102, 6.254, 18.847], [1.142, 0.197, 18.401], [8.185, 7.585, 20.798], [8.846, 6.046, 12.357], [9.823, 1.12, 18.925], [8.184, 5.058, 20.604], [7.717, 0.824, 14.763], [6.669, 7.566, 16.329], [0.703, 4.62, 18.46], [4.687, 7.586, 20.796], [9.932, 1.22, 21.087], [2.89, 9.327, 18.411], [1.282, 2.782, 18.104], [9.718, 10.335, 14.694], [8.298, 7.589, 17.447], [8.184, 10.309, 20.605], [3.486, 3.975, 14.143], [6.434, 5.096, 22.561], [9.976, 6.211, 19.016], [0.167, 9.358, 17.414], [0.836, 5.452, 16.705], [1.183, 10.311, 20.6], [6.908, 3.717, 15.854], [9.938, 7.907, 22.61], [4.768, 10.447, 18.46], [4.688, 9.056, 22.185], [1.182, 2.335, 20.793], [9.37, 8.709, 16.136], [2.301, 2.975, 12.5], [6.402, 1.082, 18.986], [10.384, 7.136, 14.856], [6.436, 6.469, 21.088], [4.685, 2.336, 20.795], [9.934, 6.47, 21.086], [6.435, 10.346, 22.563], [2.936, 10.348, 22.553], [3.776, 3.748, 17.523], [2.933, 2.658, 22.608], [3.627, 9.961, 14.762], [4.885, 5.04, 18.432], [9.306, 3.842, 18.233], [9.935, 2.657, 22.612], [7.831, 7.645, 14.673], [3.165, 2.142, 14.774], [2.876, 2.312, 17.623], [9.082, 7.284, 13.477], [6.425, 6.369, 19.003], [2.056, 0.862, 16.609], [3.202, 3.679, 11.137], [5.207, 4.102, 15.013], [3.111, 1.21, 18.996], [9.271, 1.845, 11.856], [4.499, 1.083, 16.767]]}, "run_times": ["melt and quench of 2 cells with the learned potential PET-MAD, 64 runs (154 atoms): 1,910 to 7,190 s each on 4 vCPUs (AMD EPYC, Intel Xeon).", "r²SCAN relaxation, 128 runs (154 atoms): 103 to 840 s each on 16 vCPUs (AMD EPYC, Intel Xeon).", "HSE06 single point, 4 runs (154 atoms): 361 to 595 s each on 16 vCPUs (AMD EPYC)."]}